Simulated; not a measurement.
{"formula": "Cu13SnVAs2S16", "space_group": "Cc", "property": "Mössbauer parameters", "of": {"nucleus": "119Sn"}, "method": {"name": "r²SCAN", "program": "dft", "known_error": "In our tests its isomer shifts missed 27 measured ones by 0.12 mm/s on average, and its splittings were typically a quarter off, and too large for tin(II)."}, "notes": ["The parameters are for atoms at rest. Velocities are for the γ ray of 23.87 keV. The splitting has the sign of eQVzz, for the excited level's tabulated quadrupole moment Q of −132 mb (Stone, IAEA, INDC(NDS)-0833, 2021).", "The isomer shift is against CaSnO₃ or SnO₂, from the density at the nucleus by a straight line that is fitted to the measured shifts of 27 sites. How well it ranks similar crystals hasn't been tested.", "Spin–orbit coupling is left out, which can move the gradients at and beside Sn. In our tests it moved some heavy elements' by next to nothing, and Bi's in Bi₂Se₃ by over half.", "The remaining notes are on the crystal's structure and ground state.", "r²SCAN puts Cu's and Ag's filled d levels too high, so such a compound's gap is typically 0.6 to 1.1 eV too narrow, and can close."], "values": {"sites": {"Sn": {"isomer_shift_mm_per_s": 1.55, "quadrupole_splitting_mm_per_s": -0.07, "Vzz_1e21_V_per_m2": 0.82, "asymmetry": 0.64, "Vzz_axis": "at 58° to its shortest bond (to S)"}}}, "structure": {"cell": {"a": 14.976, "b": 14.977, "c": 10.616, "beta": 89.99}, "sites": [["Cu", "4a", -0.0033, -0.0003, -0.0023], ["Cu", "4a", -0.0008, 0.2511, 0.495], ["Cu", "4a", -0.0014, 0.2516, 0.0041], ["Cu", "4a", 0, 0.5003, 0], ["Cu", "4a", 0.1256, 0.3778, 0.2482], ["Cu", "4a", 0.1293, 0.1238, 0.7494], ["Cu", "4a", 0.1283, 0.378, 0.7502], ["Cu", "4a", 0.2528, 0.0018, 0.5001], ["Cu", "4a", 0.252, 0.2506, 0.5035], ["Cu", "4a", 0.2519, 0.2525, -0.0028], ["Cu", "4a", 0.3742, 0.1211, 0.25], ["Cu", "4a", 0.3722, 0.3781, 0.249], ["Cu", "4a", 0.3723, 0.3752, 0.7511], ["Sn", "4a", 0.1253, 0.1253, 0.2493], ["V", "4a", 0.0003, 0.2505, 0.7496], ["As", "4a", 0.2497, 0.4999, 0.4995], ["As", "4a", 0.3758, 0.1249, 0.7497], ["S", "4a", 0.0009, 0.1296, 0.6288], ["S", "4a", 0.0011, 0.3714, 0.63], ["S", "4a", -0.0001, 0.3781, 0.1265], ["S", "4a", 0.1205, 0.251, 0.8712], ["S", "4a", 0.1246, 0.004, 0.8843], ["S", "4a", 0.1251, 0.4995, 0.3791], ["S", "4a", 0.1285, 0.2572, 0.3799], ["S", "4a", 0.2478, 0.3753, 0.1205], ["S", "4a", 0.2508, 0.3767, 0.6219], ["S", "4a", 0.2537, 0.1257, 0.6221], ["S", "4a", 0.2555, 0.127, 0.1161], ["S", "4a", 0.3739, 0.2495, 0.8706], ["S", "4a", 0.3732, 0.4972, 0.8766], ["S", "4a", 0.3771, 0.0025, 0.8754], ["S", "4a", 0.3787, 0.2492, 0.3683], ["S", "4a", 0.4927, 0.3766, 0.621]], "relaxed_in": "r²SCAN", "starting_structure": "a calculated one from the Materials Project"}, "ground_state": {"method": "r²SCAN", "program": "dft", "energy_above_hull_meV_per_atom": 19, "magnetic_order": "none"}, "notes_on_the_results": {"notes": ["By Löwdin's projections, Sn's valence shell holds 1.21 s and 1.99 p electrons, of which the p orbital along the axis of Vzz holds 0.66 electrons, and the two across it 0.67 each on average. These counts move charge from anions to cations, so they compare only between sites with like neighbours, and to about 0.03 electron. In our tests an imbalance of under 0.2 electron followed the gradient poorly. In a few test crystals an s electron was worth about +3.6 mm/s of shift, and a p electron −0.4."]}, "run_times": {"this_property": ["r²SCAN single point with electric field gradients (66 atoms, 32 k-points): 73 s on 16 vCPUs (AMD EPYC).", "r²SCAN single point (66 atoms, 32 k-points): 4.1 min on 16 vCPUs (Intel Xeon).", "Together these used 85 vCPU-minutes."]}}